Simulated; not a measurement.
{"formula": "SbO2F", "space_group": "C2/c", "property": "Mössbauer parameters", "of": {"nucleus": "121Sb"}, "method": {"name": "r²SCAN", "program": "dft", "known_error": "In our tests its isomer shifts missed 16 measured ones by 0.5 mm/s on average, and its quadrupole couplings missed 83 measured ones of various elements, three of them Sb's, by 10% in the median."}, "notes": ["The parameters are for atoms at rest. Velocities are for the γ ray of 37.13 keV. The coupling is eQVzz, for the ground level's tabulated quadrupole moment Q of −543 mb (Stone, IAEA, INDC(NDS)-0833, 2021).", "The isomer shift is against InSb, from the density at the nucleus by a straight line that is fitted to the measured shifts of 16 sites. In our tests that line put InSb itself at +0.47 mm/s, and not at zero. How well it ranks similar crystals hasn't been tested.", "Spin–orbit coupling is left out, which can move the gradients at and beside Sb. In our tests it moved some heavy elements' by next to nothing, and Bi's in Bi₂Se₃ by over half.", "The remaining notes are on the crystal's structure and ground state.", "The gap in r²SCAN is typically 20 to 30% too narrow, by our tests."], "caution": "The crystal's structure or ground state is in some doubt; see the notes after the results.", "structure": {"cell": {"a": 9.114, "b": 4.899, "c": 5.252, "beta": 120.86}, "sites": [["Sb", "4c", 0.25, 0.25, 0], ["O", "8f", 0.1867, 0.0707, 0.2545], ["F", "4e", 0, 0.6145, 0.25]], "relaxed_in": "r²SCAN", "starting_structure": "a calculated one from the Materials Project"}, "values": {"sites": {"Sb": {"isomer_shift_mm_per_s": 7.85, "quadrupole_coupling_mm_per_s": -16.24, "Vzz_1e21_V_per_m2": 37.0, "asymmetry": 0.05, "Vzz_axis": "towards a neighbouring F"}}}, "ground_state": {"method": "r²SCAN", "program": "dft", "energy_above_hull_meV_per_atom": 40, "magnetic_order": "none"}, "notes_on_the_results": {"notes": ["By Löwdin's projections, Sb's valence shell holds 0.97 s and 1.64 p electrons, of which the p orbital along the axis of Vzz holds 0.50 electrons, and the two across it 0.57 each on average. These counts move charge from anions to cations, so they compare only between sites with like neighbours, and to about 0.03 electron. In our tests an imbalance of under 0.2 electron followed the gradient poorly. In a few test crystals an s electron was worth about −19 mm/s of shift, and a p electron +1.", "The remaining notes are on the crystal's structure and ground state.", "The crystal lies 40 meV per atom above another structure of this formula, one from our own calculations in space group P2_1/c, whose strongest bonds, judged by their lengths, form layers."]}, "run_times": {"this_property": ["r²SCAN single point with electric field gradients (8 atoms, 384 k-points): 9 s on 4 vCPUs (AMD EPYC).", "r²SCAN single point (8 atoms, 384 k-points): 11 s on 4 vCPUs (AMD EPYC).", "Together these used 80 vCPU-seconds."]}}